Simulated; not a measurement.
{"formula": "Fe2OF3", "space_group": "C2", "property": "magnetic ground state among collinear orders", "method": {"name": "r²SCAN+U (U = 2.5 eV on Fe)", "program": "dft", "known_error": "On oxides and halides with a U in our tests, it told rightly whether a magnet has a net moment or is an antiferromagnet in 158 of 184, missed measured ordered moments by 0.3 μB on average, and gave an order to 10 of 11 that really have none. Its competing phases and elements may have used any of our builds. Put on one zero, their energies agreed within 0.13 meV per atom in nine of ten, but about one magnetic run in fifty ended in another state."}, "notes": ["The moments are spins alone, and a site's is that within a sphere whose radius is about 0.4 of its atom's shortest bond.", "A label such as Fe1 counts that element's sites, in the structure's order.", "In our tests on five chlorides and bromides, the gap in r²SCAN with a U was up to 1.5 eV too narrow. We have tested no fluoride, whose gap may be several eV too narrow."], "caution": "Some of these results are doubtful; see the notes after them.", "structure": {"cell": {"a": 9.218, "b": 6.582, "c": 7.502, "beta": 113.79}, "sites": [["Fe", "2a", 0, 0, 0], ["Fe", "2b", 0, 0.9821, 0.5], ["Fe", "4c", 0.1661, 0.4642, 0.167], ["Fe", "4c", 0.1681, 0.4348, 0.6673], ["O", "2a", 0, 0.2899, 0], ["O", "4c", 0.1686, 0.1439, 0.6684], ["F", "2a", 0, 0.6788, 0], ["F", "4c", 0.0686, 0.4683, 0.3609], ["F", "4c", 0.0937, 0.9476, 0.3054], ["F", "4c", 0.1706, 0.7519, 0.6672], ["F", "4c", 0.2357, 0.966, 0.0265]], "relaxed_in": "r²SCAN+U (U = 2.5 eV on Fe)", "starting_structure": "a calculated one from the Materials Project"}, "values": {"magnetic_order": "ferrimagnetic", "kind_of_order_is_decided_in_this_method": true, "net_moment_μB_per_formula_unit": 1.0, "magnetisation_T": 0.17, "site_moments_μB": {"Fe1": -3.3, "Fe2": 3.9, "Fe3": 3.98, "Fe4": -3.31, "O1": 0.21, "O2": 0.24, "F1": 0.09, "F4": 0.07}, "list_of_orders": [{"order": "the ground state's order (spins opposed in none of the Fe3–Fe3 pairs at 3.09 Å, none of the Fe2–Fe3 pairs at 3.10 Å, all of the Fe2–Fe4 pairs at 3.40 Å, all of the Fe1–Fe2 pairs at 3.76 Å, all of the Fe2–Fe4 pairs at 3.76 Å and all of the Fe3–Fe4 pairs at 3.76 Å)", "energy_meV_per_magnetic_atom": -102}, {"order": "spins opposed in none of the Fe3–Fe3 pairs at 3.09 Å, all of the Fe2–Fe3 pairs at 3.10 Å, all of the Fe2–Fe4 pairs at 3.40 Å, all of the Fe1–Fe2 pairs at 3.76 Å, none of the Fe2–Fe4 pairs at 3.76 Å and all of the Fe3–Fe4 pairs at 3.76 Å", "energy_meV_per_magnetic_atom": -93}, {"order": "spins opposed in all of the Fe3–Fe3 pairs at 3.09 Å, none of the Fe2–Fe3 pairs at 3.10 Å, all of the Fe2–Fe4 pairs at 3.40 Å, half of the Fe1–Fe2 pairs at 3.76 Å, all of the Fe2–Fe4 pairs at 3.76 Å and 2/3 of the Fe3–Fe4 pairs at 3.76 Å", "energy_meV_per_magnetic_atom": -91}, {"order": "parallel spins", "energy_meV_per_magnetic_atom": 0}]}, "ground_state": {"method": "r²SCAN+U", "program": "dft", "energy_above_hull_meV_per_atom": 38}, "notes_on_the_results": {"notes": ["By their coarse meshes of k-points, the list's energies can be several meV off.", "Another structure of this formula, one from the Materials Project in space group Amm2, lies 9 meV per atom below the crystal.", "Spins are parallel out to 3.10 Å, and opposed in all of the Fe2–Fe4 pairs at 3.36 Å and in all of the Fe1–Fe3 pairs at 3.42 Å.", "This is the lowest state found from 31 collinear starts. The list's distances and energies, per Fe, are from rougher runs with fewer k-points, on the structure relaxed from parallel spins. With the two compared states relaxed and with the full k-points, this state lies 110 meV per Fe below parallel spins. The list leaves out further states, from −90 up.", "The electrons with a U may settle in several states, and this is the lowest that a search found in this cell."]}}